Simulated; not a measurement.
{"material": "KTaO₃/LaAl₀.₂₅Ga₀.₇₅O₃ on SrTiO₃(001)", "family": "junctions of perovskite oxides", "design": {"substrate": "SrTiO3", "face": "001", "first": "KTaO3", "second": "LaAl0.25Ga0.75O3"}, "junction": "KTaO₃/LaAl₀.₂₅Ga₀.₇₅O₃ on SrTiO₃(001)", "structure": "perovskite", "substrate": "SrTiO₃", "face": "(001)", "method": {"program": "dft", "version": "0.2.0 for most permittivities and relaxations of superlattices", "settings": "PAW at 520 eV. Each layer is relaxed in r²SCAN as a strained bulk crystal. Its band edges are those of a dielectric-dependent hybrid, which is PBE0 with its share of exact exchange set once to the inverse of the layer's electronic permittivity in r²SCAN. r²SCAN adds the shifts from a finer k-mesh and from spin–orbit coupling. The potentials at the atoms of an r²SCAN superlattice line up the two layers, whose middles are held while the interfaces relax, and the barriers are the mean of its two interfaces'."}, "check_against_measurements": {"summary": "The barrier for holes was compared with five measured junctions (Schafranek et al., 2011; Treske et al., 2015; Baniecki et al., 2017; Kim et al., 2019; Hoffmann et al., 2026), which are too few for a verdict. Two of the five are photoemission values that their authors think 0.3 and 0.4 eV too small, and two more junctions were left out since laboratories disagree. Its mean error was 0.58 eV in a value, more than the measured values' mean size of 0.34 eV, and 0.43 eV in a change between two junctions, which beats predicting no change (0.73 eV) only through one of the five. Two barriers calculated as 1.1 eV were measured as 0.16 and 0.30 eV, and one calculated as −0.54 eV as 0.15 eV. HSE06, which hadn't been chosen beforehand, did better on the same five, with 0.37 eV in a value and 0.16 eV in a change. The barrier for electrons did worse than predicting no change, with a mean error of 1.2 eV on six junctions, whose values were derived from valence offsets and gaps, or from tunnelling fits that their authors call underestimates (Kim et al., 2017 and 2019; Cho et al., 2021). Alloys and the gaps are unchecked.", "properties": {"barrier for holes": {"bar": "missed, with too few cases, an error in a change of 0.43 eV, against a bar of 0.35 and 0.73 for predicting no change, and an error in a value of 0.58 eV, against a bar of 0.17", "least_change_taken_as_resolved": "0.75 eV"}}, "failed": {"barrier for electrons": "an error in a change of 0.83 eV, against a bar of 0.13 and 0.27 for predicting no change"}}, "warnings": "An alloy is one small ordered cell, the interfaces are undoped, and the atoms don't vibrate. Whether a layer could be grown, or would relax its strain, separate or take another structure, is untested. Each bulk layer keeps a centre of inversion, so a ferroelectric is calculated unpolarised. The superlattice's free planes can polarise. In five junctions with a titanate, barring their moves in the plane changed the r²SCAN line-up by up to 0.05 eV. Relaxed in the DFT code's r²SCAN, eleven alloys' lattice constants lay from 0.1% below to 0.8% above the interpolated ones, so an alloy's strains can be out by that much. Two B cations in equal amounts are in rock-salt order, whose gap may be far from a random alloy's. The layers share an AO plane at one interface and a BO₂ plane at the other, and the barriers are the mean of the two. Those planes leave no charge even where the cations' valences differ, so any electron gas is left out.", "definitions": "The barrier for electrons is the second layer's conduction edge less the first's, and that for holes is the first's valence edge less the second's. Of the four methods, the last is the result, and the only one that the check against measurements speaks of. The substrate only sets the lattice in the plane. Strain is positive under tension, against a lattice that in an alloy is interpolated linearly between calculated ones.", "barriers_from_the_first_layer_into_the_second_eV": {"r²SCAN": {"electrons": 2.176, "holes": -0.352}, "HSE06": {"electrons": 2.143, "holes": -0.299}, "dielectric-dependent hybrid": {"electrons": 2.173, "holes": -0.225}, "that hybrid with spin–orbit coupling": {"electrons": 2.321, "holes": -0.227}}, "calculated_alignment": "staggered (type II)", "layers": [{"material": "KTaO₃", "is_an_ordered_model_of_an_alloy": false, "strains_along_the_cell_vectors_in_the_plane_percent": [-2.11, -2.11], "principal_strains_in_the_plane_percent": [-2.11, -2.11], "strain_along_the_growth_percent": 0.8, "mean_bonds_A": {"Ta–O": 1.972}, "mean_B_O_B_angles_degrees": {"in the plane": 179.8, "across the plane": 180.0}, "electronic_permittivity_r2scan": 4.86, "share_of_exact_exchange": 0.206, "orbitals_of_the_edges_r2scan": {"valence": {"O 2p": 0.999}, "conduction": {"Ta 5d": 1.0}}, "gap_eV": {"r²SCAN": 2.68, "HSE06": 3.64, "dielectric-dependent hybrid": 3.999, "that hybrid with spin–orbit coupling": 3.854}, "structure_before_relaxing_A": {"symbols": ["O", "O", "O", "O", "O", "O", "O", "O", "O", "O", "O", "O", "Ta", "Ta", "Ta", "Ta", "K", "K", "K", "K"], "cell": [[5.524, 0.0, 0.0], [0.0, 5.524, 0.0], [0.0, 0.0, 8.082705]], "positions": [[1.2429, 1.5191, -0.202078], [4.0049, 1.2429, 0.202078], [1.5191, 4.2811, -0.202078], [4.2811, 4.0049, 0.202078], [0.276186, 0.0, 2.020676], [2.485814, 2.762, 2.020676], [1.2429, 1.5191, 4.24343], [4.0049, 1.2429, 3.839274], [1.5191, 4.2811, 4.24343], [4.2811, 4.0049, 3.839274], [-0.276186, 0.0, 6.062029], [3.038186, 2.762, 6.062029], [0.0, 0.0, 0.0], [2.762, 2.762, 0.0], [0.0, 0.0, 4.041352], [2.762, 2.762, 4.041352], [2.762, 0.0, 2.020676], [0.0, 2.762, 2.020676], [2.762, 0.0, 6.062029], [0.0, 2.762, 6.062029]]}, "structure_after_relaxing_A": {"symbols": ["O", "O", "O", "O", "O", "O", "O", "O", "O", "O", "O", "O", "Ta", "Ta", "Ta", "Ta", "K", "K", "K", "K"], "cell": [[5.524, 0.0, 0.0], [0.0, 5.524, 0.0], [0.0, 0.0, 8.043456]], "positions": [[1.378832, 1.383162, 8.042561], [4.140832, 1.378838, 0.000896], [1.383168, 4.145162, 8.042561], [4.145168, 4.140838, 0.000896], [0.00083, 0.000186, 2.010864], [2.76117, 2.762186, 2.010864], [1.378832, 1.383162, 4.022624], [4.140832, 1.378838, 4.020832], [1.383168, 4.145162, 4.022624], [4.145168, 4.140838, 4.020832], [5.52317, -0.000186, 6.032592], [2.76283, 2.761814, 6.032592], [0.0, 0.0, -0.0], [2.762, 2.762, -0.0], [0.0, 0.0, 4.021728], [2.762, 2.762, 4.021728], [2.761977, -3e-06, 2.010864], [2.3e-05, 2.761997, 2.010864], [2.762023, 3e-06, 6.032592], [-2.3e-05, 2.762003, 6.032592]]}}, {"material": "LaAl₀.₂₅Ga₀.₇₅O₃", "is_an_ordered_model_of_an_alloy": true, "strains_along_the_cell_vectors_in_the_plane_percent": [0.95, 0.95], "principal_strains_in_the_plane_percent": [0.95, 0.95], "strain_along_the_growth_percent": -0.92, "mean_bonds_A": {"Al–O": 1.924, "Ga–O": 1.981}, "mean_B_O_B_angles_degrees": {"in the plane": 162.8, "across the plane": 158.8}, "electronic_permittivity_r2scan": 4.56, "share_of_exact_exchange": 0.219, "orbitals_of_the_edges_r2scan": {"valence": {"O 2p": 0.936, "La 5p": 0.012, "La 5d": 0.04, "La 4f": 0.008}, "conduction": {"O 2s": 0.078, "O 2p": 0.045, "Al 3s": 0.01, "Ga 4s": 0.085, "La 6s": 0.007, "La 5d": 0.676, "La 4f": 0.097}}, "gap_eV": {"r²SCAN": 4.504, "HSE06": 5.484, "dielectric-dependent hybrid": 5.947, "that hybrid with spin–orbit coupling": 5.949}, "structure_before_relaxing_A": {"symbols": ["O", "O", "O", "O", "O", "O", "O", "O", "O", "O", "O", "O", "Al", "Ga", "Ga", "Ga", "La", "La", "La", "La"], "cell": [[5.524, 0.0, 0.0], [0.0, 5.524, 0.0], [0.0, 0.0, 7.695207]], "positions": [[1.2429, 1.5191, -0.19237], [4.0049, 1.2429, 0.19237], [1.5191, 4.2811, -0.19237], [4.2811, 4.0049, 0.19237], [0.276215, 0.0, 1.923802], [2.485785, 2.762, 1.923802], [1.2429, 1.5191, 4.039973], [4.0049, 1.2429, 3.655234], [1.5191, 4.2811, 4.039973], [4.2811, 4.0049, 3.655234], [-0.276215, 0.0, 5.771405], [3.038215, 2.762, 5.771405], [0.0, 0.0, 0.0], [2.762, 2.762, 0.0], [0.0, 0.0, 3.847603], [2.762, 2.762, 3.847603], [2.762, 0.0, 1.923802], [0.0, 2.762, 1.923802], [2.762, 0.0, 5.771405], [0.0, 2.762, 5.771405]]}, "structure_after_relaxing_A": {"symbols": ["O", "O", "O", "O", "O", "O", "O", "O", "O", "O", "O", "O", "Al", "Ga", "Ga", "Ga", "La", "La", "La", "La"], "cell": [[5.524, 0.0, 0.0], [0.0, 5.524, 0.0], [0.004282, 0.042779, 7.667567]], "positions": [[1.330096, 1.425709, 7.410414], [4.14401, 1.32692, 0.253393], [1.384272, 4.23986, 7.414174], [4.198185, 4.141071, 0.257153], [0.354218, 0.041112, 1.874447], [2.402776, 2.803367, 1.908355], [1.241882, 1.545685, 4.096636], [4.004911, 1.255931, 3.569294], [1.523371, 4.310848, 4.098273], [4.286399, 4.021094, 3.570931], [5.174063, 0.001667, 5.79312], [3.125506, 2.763412, 5.759212], [-0.0, -0.0, 0.0], [2.762, 2.762, 0.0], [0.002141, 0.02139, 3.833783], [2.764141, 2.78339, 3.833783], [2.777809, -0.060403, 1.898817], [-0.021698, 2.698766, 1.898456], [2.750472, 0.103182, 5.768749], [0.02598, 2.868013, 5.769111]]}}], "superlattice": {"thicknesses_A": {"KTaO₃": 22.1, "LaAl₀.₂₅Ga₀.₇₅O₃": 24.9}, "atoms_held": [1, 3, 6, 8, 11, 14, 17, 20, 23, 26, 29, 31, 34, 36, 39, 42, 45, 48, 51, 53, 56, 59, 63, 66, 70, 73, 76, 79, 82, 85, 89, 92, 95, 98, 102, 105, 108, 111, 115, 118], "structure_before_relaxing_A": {"symbols": ["O", "O", "O", "O", "O", "O", "O", "O", "O", "O", "O", "O", "O", "O", "O", "O", "O", "O", "O", "O", "O", "O", "O", "O", "O", "O", "O", "O", "O", "O", "O", "O", "O", "Ta", "Ta", "Ta", "Ta", "Ta", "Ta", "Ta", "Ta", "Ta", "Ta", "Ta", "K", "K", "K", "K", "K", "K", "K", "K", "K", "K", "K", "O", "O", "O", "O", "O", "O", "O", "O", "O", "O", "O", "O", "O", "O", "O", "O", "O", "O", "O", "O", "O", "O", "O", "O", "O", "O", "O", "O", "O", "O", "O", "O", "O", "O", "O", "O", "O", "O", "O", "Al", "Al", "Al", "Ga", "Ga", "Ga", "Ga", "Ga", "Ga", "Ga", "Ga", "Ga", "Ga", "La", "La", "La", "La", "La", "La", "La", "La", "La", "La", "La", "La", "La"], "cell": [[5.524, 0.0, 0.0], [0.0, 5.524, 0.0], [0.013916, 0.139032, 47.039097]], "positions": [[1.392749, 1.522194, 47.038202], [1.378832, 1.383162, 8.042561], [1.378832, 1.383162, 16.086017], [4.140832, 1.378838, 8.044352], [4.140832, 1.378838, 16.087808], [1.397084, 4.284194, 47.038202], [1.383168, 4.145162, 8.042561], [1.383168, 4.145162, 16.086017], [4.145168, 4.140838, 8.044352], [4.145168, 4.140838, 16.087808], [0.00083, 5.524186, 2.010864], [5.52483, 5.524186, 10.05432], [5.52483, 5.524186, 18.097776], [2.76117, 2.762186, 2.010864], [2.76117, 2.762186, 10.05432], [2.76117, 2.762186, 18.097776], [1.378832, 1.383162, 4.022624], [1.378832, 1.383162, 12.06608], [1.378832, 1.383162, 20.109536], [4.140832, 1.378838, 4.020832], [4.140832, 1.378838, 12.064288], [4.140832, 1.378838, 20.107744], [1.383168, 4.145162, 4.022624], [1.383168, 4.145162, 12.06608], [1.383168, 4.145162, 20.109536], [4.145168, 4.140838, 4.020832], [4.145168, 4.140838, 12.064288], [4.145168, 4.140838, 20.107744], [5.52317, 5.523814, 6.032592], [5.52317, 5.523814, 14.076048], [2.76283, 2.761814, 6.032592], [2.76283, 2.761814, 14.076048], [2.76283, 2.761814, 22.119504], [0.0, 0.0, -0.0], [5.524, 5.524, 8.043456], [5.524, 5.524, 16.086912], [2.762, 2.762, 8.043456], [2.762, 2.762, 16.086912], [5.524, 5.524, 4.021728], [5.524, 5.524, 12.065184], [5.524, 5.524, 20.10864], [2.762, 2.762, 4.021728], [2.762, 2.762, 12.065184], [2.762, 2.762, 20.10864], [2.761977, 5.523997, 2.010864], [2.761977, 5.523997, 10.05432], [2.761977, 5.523997, 18.097776], [5.524023, 2.761997, 2.010864], [5.524023, 2.761997, 10.05432], [5.524023, 2.761997, 18.097776], [2.762023, 5.524003, 6.032592], [2.762023, 5.524003, 14.076048], [5.523977, 2.762003, 6.032592], [5.523977, 2.762003, 14.076048], [5.523977, 2.762003, 22.119504], [1.326885, 1.393625, 23.779243], [1.331167, 1.436404, 31.44681], [1.335449, 1.479183, 39.114377], [4.145081, 1.337615, 24.289789], [4.149363, 1.380394, 31.957356], [4.153645, 1.423173, 39.624923], [4.14401, 1.32692, 0.253393], [1.381061, 4.207776, 23.783003], [1.385343, 4.250555, 31.45057], [1.389625, 4.293334, 39.118137], [4.199256, 4.151766, 24.293549], [4.203538, 4.194545, 31.961116], [4.20782, 4.237324, 39.628683], [4.198185, 4.141071, 0.257153], [0.355289, 5.575807, 25.910843], [0.359571, 5.618586, 33.57841], [0.363853, 0.137365, 41.245977], [2.403847, 2.814062, 25.944751], [2.408129, 2.856841, 33.612318], [2.412411, 2.89962, 41.279885], [1.242953, 1.55638, 28.133032], [1.247235, 1.599159, 35.800599], [1.251517, 1.641938, 43.468166], [4.005982, 1.266626, 27.60569], [4.010264, 1.309405, 35.273257], [4.014546, 1.352184, 42.940824], [1.524442, 4.321543, 28.134669], [1.528724, 4.364322, 35.802236], [1.533006, 4.407101, 43.469803], [4.28747, 4.031789, 27.607327], [4.291752, 4.074568, 35.274894], [4.296034, 4.117347, 42.942461], [5.170852, 5.493583, 22.161949], [5.175134, 5.536362, 29.829516], [5.179416, 5.579141, 37.497083], [5.183698, 5.62192, 45.16465], [3.126577, 2.774107, 29.795608], [3.130859, 2.816886, 37.463175], [3.135141, 2.859665, 45.130742], [5.525071, 5.534695, 24.036396], [5.529353, 5.577474, 31.703963], [5.533635, 5.620253, 39.37153], [2.763071, 2.772695, 24.036396], [2.767353, 2.815474, 31.703963], [2.771635, 2.858253, 39.37153], [2.762, 2.762, 0.0], [5.527212, 5.556085, 27.870179], [5.531494, 5.598864, 35.537746], [5.535776, 5.641643, 43.205313], [2.765212, 2.794085, 27.870179], [2.769494, 2.836864, 35.537746], [2.773776, 2.879643, 43.205313], [2.77888, 5.474292, 25.935213], [2.783162, 5.517071, 33.60278], [2.787444, 5.55985, 41.270347], [5.503373, 2.709461, 25.934852], [5.507655, 2.75224, 33.602419], [5.511937, 2.795019, 41.269986], [2.747261, 0.071098, 22.137578], [2.751543, 0.113877, 29.805145], [2.755825, 0.156656, 37.472712], [2.760107, 0.199435, 45.140279], [0.027051, 2.878708, 29.805507], [0.031333, 2.921487, 37.473074], [0.035615, 2.964266, 45.140641]]}, "structure_after_relaxing_A": {"symbols": ["O", "O", "O", "O", "O", "O", "O", "O", "O", "O", "O", "O", "O", "O", "O", "O", "O", "O", "O", "O", "O", "O", "O", "O", "O", "O", "O", "O", "O", "O", "O", "O", "O", "Ta", "Ta", "Ta", "Ta", "Ta", "Ta", "Ta", "Ta", "Ta", "Ta", "Ta", "K", "K", "K", "K", "K", "K", "K", "K", "K", "K", "K", "O", "O", "O", "O", "O", "O", "O", "O", "O", "O", "O", "O", "O", "O", "O", "O", "O", "O", "O", "O", "O", "O", "O", "O", "O", "O", "O", "O", "O", "O", "O", "O", "O", "O", "O", "O", "O", "O", "O", "Al", "Al", "Al", "Ga", "Ga", "Ga", "Ga", "Ga", "Ga", "Ga", "Ga", "Ga", "Ga", "La", "La", "La", "La", "La", "La", "La", "La", "La", "La", "La", "La", "La"], "cell": [[5.524, 0.0, 0.0], [0.0, 5.524, 0.0], [0.013916, 0.139032, 47.039097]], "positions": [[1.42704, 1.492621, 46.816278], [1.378832, 1.383162, 8.042561], [1.387191, 1.373034, 16.075254], [4.140832, 1.378838, 8.044352], [4.147947, 1.385779, 16.09797], [1.360186, 4.266119, 46.803576], [1.383168, 4.145162, 8.042561], [1.373429, 4.13385, 16.078201], [4.145168, 4.140838, 8.044352], [4.136304, 4.146467, 16.091821], [0.078689, 5.524659, 2.030478], [5.52483, 5.524186, 10.05432], [5.550579, 5.522002, 18.098608], [2.68986, 2.77292, 2.047371], [2.76117, 2.762186, 10.05432], [2.731381, 2.765837, 18.095152], [1.371247, 1.38455, 4.062391], [1.378832, 1.383162, 12.06608], [1.254887, 1.505409, 20.151887], [4.145596, 1.380954, 4.007843], [4.140832, 1.378838, 12.064288], [3.962754, 1.199075, 20.113628], [1.375592, 4.156923, 4.066435], [1.383168, 4.145162, 12.06608], [1.564893, 4.327865, 20.232401], [4.14721, 4.154819, 4.011024], [4.145168, 4.140838, 12.064288], [4.285783, 4.002739, 20.053927], [5.508785, 5.528141, 6.048117], [5.52317, 5.523814, 14.076048], [2.772393, 2.764329, 6.050199], [2.76283, 2.761814, 14.076048], [2.864069, 2.758085, 22.044997], [-0.031224, 0.01644, 0.122613], [5.524, 5.524, 8.043456], [5.525093, 5.521243, 16.086385], [2.762, 2.762, 8.043456], [2.759331, 2.759915, 16.072181], [5.526151, 5.53032, 4.094646], [5.524, 5.524, 12.065184], [5.517839, 5.525206, 20.130896], [2.753987, 2.769041, 3.971052], [2.762, 2.762, 12.065184], [2.771756, 2.763986, 20.103165], [2.766552, 5.538149, 2.016126], [2.761977, 5.523997, 10.05432], [2.761015, 5.518462, 18.066792], [5.510118, 2.775958, 2.018302], [5.524023, 2.761997, 10.05432], [5.523484, 2.752384, 18.065569], [2.761977, 5.527226, 6.041019], [2.762023, 5.524003, 14.076048], [5.521415, 2.765291, 6.041093], [5.523977, 2.762003, 14.076048], [5.535994, 2.76626, 22.21104], [1.466871, 1.267985, 23.922825], [1.331167, 1.436404, 31.44681], [1.35487, 1.462126, 39.120816], [4.174573, 1.345666, 24.19794], [4.149363, 1.380394, 31.957356], [4.172947, 1.444629, 39.608719], [4.196812, 1.443066, 0.029981], [1.401842, 4.203203, 23.936249], [1.385343, 4.250555, 31.45057], [1.370589, 4.275598, 39.120985], [4.128251, 4.233963, 24.188326], [4.203538, 4.194545, 31.961116], [4.188483, 4.258982, 39.611089], [4.096191, 4.200813, 0.01324], [0.271726, 5.579804, 25.931931], [0.359571, 5.618586, 33.57841], [0.344026, 0.133073, 41.216442], [2.473161, 2.798238, 25.958297], [2.408129, 2.856841, 33.612318], [2.436984, 2.909832, 41.264907], [1.204252, 1.596016, 28.097099], [1.247235, 1.599159, 35.800599], [1.185035, 1.704451, 43.389947], [3.959048, 1.215683, 27.66295], [4.010264, 1.309405, 35.273257], [3.965294, 1.302652, 42.954075], [1.57591, 4.366283, 28.104702], [1.528724, 4.364322, 35.802236], [1.591902, 4.476206, 43.402572], [4.355444, 3.965617, 27.628962], [4.291752, 4.074568, 35.274894], [4.353338, 4.072117, 42.968874], [5.389391, 5.525597, 22.07909], [5.18908, 5.52676, 29.83405], [5.179416, 5.579141, 37.497083], [5.281677, 5.651346, 45.091643], [3.114144, 2.778086, 29.801112], [3.130859, 2.816886, 37.463175], [3.053726, 2.850127, 45.095681], [5.563867, 5.521542, 24.058078], [5.529353, 5.577474, 31.703963], [5.527993, 5.622244, 39.353569], [2.755241, 2.761431, 24.038075], [2.767353, 2.815474, 31.703963], [2.777259, 2.860972, 39.359642], [2.761374, 2.779714, 0.089494], [5.515336, 5.557219, 27.876773], [5.531494, 5.598864, 35.537746], [5.550327, 5.644369, 43.140055], [2.781813, 2.793242, 27.874675], [2.769494, 2.836864, 35.537746], [2.760418, 2.884365, 43.188939], [2.748502, 5.48642, 25.960588], [2.783162, 5.517071, 33.60278], [2.779819, 5.562862, 41.242143], [5.526943, 2.717945, 25.880412], [5.507655, 2.75224, 33.602419], [5.522709, 2.801025, 41.243256], [2.790903, -0.000631, 22.373831], [2.754501, 0.124115, 29.808268], [2.755825, 0.156656, 37.472712], [2.782651, 0.197521, 45.104361], [0.026578, 2.887465, 29.788727], [0.031333, 2.921487, 37.473074], [-0.015668, 2.944574, 45.104424]]}}, "run_times": ["r²SCAN relaxation of a strained layer in the DFT code, 4 runs (20 atoms): 23 to 67 s each on 16 vCPUs (AMD EPYC, Intel Xeon).", "r²SCAN bands and permittivity of a strained layer in the DFT code, 2 runs (20 atoms): 101 to 105 s each on 16 vCPUs (Intel Xeon).", "r²SCAN, HSE06, dielectric-dependent hybrid and spin–orbit levels of a strained layer in the DFT code, 2 runs (20 atoms): 127 to 190 s each on 16 vCPUs (AMD EPYC, Intel Xeon).", "r²SCAN relaxation of the superlattice (120 atoms): 217 s on 16 vCPUs (AMD EPYC)."]}